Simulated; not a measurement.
{"formula": "Li2Cu3(SeO3)2(SeO4)2", "space_group": "C2/c", "property": "phonon spectrum", "method": {"name": "harmonic phonons by finite displacements in r²SCAN", "program": "The DFT code for the forces and phonopy 4.13 for the interpolation, with our own scripts for the force constants and sums", "known_error": "In our tests of r²SCAN on magnetic insulators, mostly with a U, the highest optical frequency at Γ, without any longitudinal shift, was typically 1% from the measured one and at worst 35% (17 crystals), and the entropy, which lacks the spins' part, up to 22% too low (4)."}, "notes": ["The force constants are from frozen waves at 8 distinct wavevectors, on a superlattice that is at least 9 Å across.", "Its magnetic state has less symmetry than its space group, as has any distortion that comes with it, which can split modes, and where it makes two kinds of one named point, the softer is listed.", "The LO–TO splitting is from Born charges and ε∞ found by perturbation theory with PBEsol+U, on the crystal as relaxed in PBEsol+U, with a U of 7 eV on Cu, so the longitudinal modes and the highest frequency are less sure than the rest.", "The optical frequencies at Γ are without the shift of the longitudinal modes.", "On a superlattice under 10 Å across the displacements may be off by 5% or more, since it has few of the long waves on which they rest.", "The sums over the modes are given whether or not the crystal survives to each temperature, and leave out anharmonicity, thermal expansion and the spins' part.", "An instability between the calculated wavevectors could be missed, as could a weak one to a uniform strain.", "The Debye temperature is that of a Debye spectrum with the same mean frequency, and can lie far from the usual one, which rests on the sound waves.", "The dispersion's lines are in the reciprocal axes of the conventional cell, and run from Γ up to the wave that doubles the primitive cell. A point with * is interpolated, which is least sure for the lowest branches, and can make a real mode imaginary. At ζ = 0 the longitudinal modes have their shift for that direction. On a superlattice under 10 Å across, a low mode with * can be off by half or more, as one was in our test of HfVGe. The moments make some equivalent directions unlike. Each line is only one of those, and its indices don't say which. Only the lowest and the highest modes are listed, and … stands for the rest.", "Wavevectors q are in the reciprocal axes of the conventional cell.", "The remaining notes are on the crystal's structure and ground state.", "r²SCAN can choose the wrong magnetic order, or give one to a crystal that really has none."], "caution": "The crystal's structure or ground state is in some doubt; see the notes after the results.", "structure": {"cell": {"a": 21.024, "b": 4.987, "c": 14.586, "beta": 129.71}, "sites": [["Li", "8f", 0.1806, 0.0129, 0.376], ["Cu", "4a", 0, 0, 0], ["Cu", "8f", 0.1143, 0.4942, 0.9696], ["Se", "8f", 0.082, 0.4714, 0.7073], ["Se", "8f", 0.1857, 0.0243, 0.0982], ["O", "8f", 0.0047, 0.3495, 0.366], ["O", "8f", 0.081, 0.2786, 0.6126], ["O", "8f", 0.0857, 0.1651, 0.0103], ["O", "8f", 0.0962, 0.2813, 0.8105], ["O", "8f", 0.1572, 0.311, 0.2661], ["O", "8f", 0.1728, 0.1765, 0.4926], ["O", "8f", 0.2216, 0.3112, 0.0818]], "relaxed_in": "r²SCAN", "starting_structure": "a calculated one from the Materials Project"}, "values": {"has_imaginary_modes": false, "highest_frequency_cm-1": 907, "optical_frequencies_at_gamma_cm-1": [52, 55, 60, 64, 65, 70, 77, 81, 86, 88, 89, 97, 101, 102, 104, 104, 108, 114, 124, 125, 125, 126, 129, 137, 141, 143, 148, 150, 152, 158, 165, 168, 170, 171, 182, 188, 192, 192, 192, 196, 201, 203, 213, 219, 221, 228, 233, 237, 240, 244, 249, 258, 259, 275, 281, 287, 288, 291, 291, 299, 306, 308, 309, 335, 339, 343, 345, 354, 356, 356, 358, 361, 370, 372, 372, 374, 378, 378, 378, 384, 388, 392, 396, 398, 410, 411, 412, 414, 418, 418, 422, 453, 464, 465, 482, 484, 485, 485, 490, 515, 519, 521, 525, 564, 565, 583, 588, 680, 681, 683, 694, 707, 713, 714, 715, 784, 786, 788, 795, 805, 806, 806, 809, 813, 817, 820, 824, 863, 864, 869, 875, 880, 886, 896, 902], "highest_longitudinal_frequency_at_gamma_cm-1": 907, "frequencies_at_zone_boundary_cm-1": {"q = (1, 0, 1/2)": [32, 32, 39, 39, 60, 60, 62, 62, 73, 73, 83, 83, 88, 88, 97, 97, 100, 100, 112, 112, 122, 122, 122, 122, 131, 131, 137, 137, 140, 140, 156, 156, 159, 159, 169, 169, 172, 172, 192, 192, 195, 195, 202, 202, 207, 207, 218, 218, 231, 231, 242, 242, 244, 244, 259, 259, 281, 281, 287, 287, 289, 289, 306, 306, 310, 310, 339, 339, 343, 343, 352, 353, 359, 359, 361, 361, 368, 368, 374, 374, 384, 384, 388, 388, 393, 393, 398, 398, 413, 413, 420, 420, 421, 421, 460, 460, 484, 484, 485, 485, 489, 489, 521, 521, 530, 530, 565, 565, 587, 587, 681, 681, 699, 699, 709, 709, 716, 716, 785, 785, 794, 794, 805, 805, 809, 809, 815, 815, 828, 828, 863, 863, 879, 879, 886, 886, 897, 898], "q = (0, 0, 1/2)": [33, 33, 37, 37, 52, 52, 62, 62, 69, 69, 85, 85, 86, 86, 98, 98, 105, 105, 111, 111, 120, 120, 126, 126, 133, 133, 134, 134, 143, 143, 155, 155, 165, 165, 167, 167, 177, 177, 186, 186, 197, 197, 201, 201, 207, 207, 222, 222, 235, 235, 237, 237, 247, 247, 258, 258, 279, 279, 289, 289, 294, 294, 303, 303, 308, 308, 340, 340, 345, 345, 350, 350, 361, 361, 369, 369, 372, 372, 375, 375, 379, 379, 391, 391, 398, 398, 402, 402, 411, 411, 416, 416, 426, 426, 458, 458, 477, 477, 485, 485, 487, 487, 517, 517, 523, 523, 564, 564, 589, 589, 680, 680, 688, 688, 713, 713, 718, 718, 785, 785, 798, 798, 805, 805, 808, 808, 817, 817, 821, 821, 866, 866, 875, 875, 890, 890, 903, 903], "q = (1, 0, 0)": [35, 36, 42, 46, 48, 51, 58, 62, 75, 76, 77, 86, 89, 91, 96, 100, 102, 105, 109, 112, 116, 122, 122, 130, 131, 132, 134, 136, 138, 140, 155, 160, 161, 162, 163, 164, 169, 172, 189, 190, 196, 199, 205, 206, 208, 211, 216, 219, 225, 237, 238, 245, 245, 248, 256, 258, 280, 283, 286, 287, 289, 298, 303, 304, 308, 314, 336, 339, 346, 347, 349, 353, 356, 359, 360, 364, 368, 375, 376, 376, 378, 385, 385, 390, 390, 396, 404, 404, 407, 407, 418, 418, 419, 424, 465, 472, 477, 478, 485, 486, 486, 488, 519, 522, 522, 530, 563, 570, 586, 588, 680, 688, 688, 690, 714, 715, 715, 716, 785, 787, 787, 801, 805, 806, 809, 810, 814, 817, 821, 827, 864, 873, 873, 881, 886, 886, 890, 902], "q = (1/2, 1/2, 0)": [56, 64, 67, 68, 73, 75, 77, 78, 82, 82, 87, 91, 92, 94, 99, 99, 101, 105, 108, 109, 112, 115, 124, 126, 128, 128, 131, 139, 141, 147, 151, 153, 154, 159, 163, 168, 172, 174, 175, 181, 195, 198, 200, 202, 208, 216, 219, 220, 224, 228, 230, 231, 239, 246, 256, 260, 268, 270, 276, 283, 294, 298, 301, 302, 305, 311, 336, 339, 345, 348, 351, 354, 355, 357, 357, 361, 366, 366, 373, 374, 375, 384, 396, 399, 401, 404, 414, 416, 416, 417, 419, 423, 425, 429, 442, 447, 460, 463, 489, 490, 490, 492, 513, 514, 520, 520, 575, 577, 595, 602, 672, 674, 674, 676, 738, 739, 747, 749, 779, 789, 795, 798, 805, 805, 807, 808, 813, 817, 819, 824, 862, 864, 866, 869, 890, 892, 895, 899], "q = (1/2, 1/2, 1/2)": [59, 63, 63, 69, 74, 76, 77, 81, 82, 85, 88, 90, 92, 96, 97, 98, 100, 103, 106, 109, 111, 112, 121, 123, 131, 132, 135, 139, 139, 143, 152, 155, 158, 158, 166, 169, 172, 173, 175, 178, 195, 197, 201, 204, 206, 213, 220, 220, 224, 228, 233, 234, 238, 243, 256, 262, 263, 271, 279, 283, 293, 299, 300, 304, 305, 309, 337, 340, 343, 351, 351, 352, 354, 356, 359, 361, 366, 368, 370, 375, 376, 379, 398, 399, 401, 405, 414, 414, 415, 418, 420, 421, 426, 430, 444, 447, 462, 462, 487, 489, 492, 493, 512, 515, 518, 522, 575, 577, 597, 600, 672, 674, 674, 676, 736, 742, 746, 749, 784, 784, 796, 798, 803, 803, 809, 810, 814, 815, 820, 823, 862, 863, 868, 868, 890, 891, 896, 898]}, "dispersion_cm-1": {"(ζ, 0, 0)": {"ζ = 0": [0, 0, 0, 52, 55, 60, 64, 65, 70, 77, 82, 86, 88, 89, 97, 101, 102, "…", 880, 886, 894, 896, 902], "ζ = 1/2*": [22, 23, 46, 48, 50, 56, 63, 63, 67, 72, 82, 85, 86, 90, 96, "…", 881, 886, 891, 892, 902], "ζ = 1": [35, 36, 42, 46, 48, 51, 58, 62, 75, 76, 77, 86, 89, 91, 96, "…", 881, 886, 886, 890, 902]}, "(0, ζ, 0)": {"ζ = 0": [0, 0, 0, 52, 55, 60, 64, 65, 70, 77, 81, 86, 88, 89, 97, 102, 102, "…", 875, 881, 886, 902, 907], "ζ = 1/2*": [61, 62, 67, 71, 71, 74, 76, 79, 83, 85, 87, 91, 94, 94, 96, "…", 869, 890, 892, 895, 899], "ζ = 1": [35, 36, 42, 46, 48, 51, 58, 62, 75, 76, 77, 86, 89, 91, 96, "…", 881, 886, 886, 890, 902]}, "(0, 0, ζ)": {"ζ = 0": [0, 0, 0, 52, 55, 60, 64, 65, 70, 77, 82, 86, 88, 89, 97, 101, 102, "…", 876, 886, 896, 902, 903], "ζ = 1/4*": [17, 19, 29, 47, 49, 61, 62, 65, 69, 75, 82, 83, 88, 91, 94, "…", 875, 887, 893, 903, 903], "ζ = 1/2": [33, 33, 37, 37, 52, 52, 62, 62, 69, 69, 85, 85, 86, 86, 98, 98, 105, 105, 111, 111, 120, 120, 126, 126, 133, "…", 866, 866, 875, 875, 890, 890, 903, 903]}}, "density_of_states": {"bin_width_cm-1": 50, "percent_of_modes": [2, 10, 11, 9, 8, 6, 6, 11, 7, 5, 3, 2, 0, 3, 3, 3, 6, 5, 0]}, "mean_frequency_cm-1": 379, "mean_frequency_by_element_cm-1": {"Li": 352, "Cu": 201, "Se": 289, "O": 447}, "debye_temperature_of_the_mean_frequency_K": 727, "widest_gap_cm-1": 61, "branch_groups": [{"branches": 54, "range_cm-1": [0, 249], "kinetic_energy_percent": {"O": 48, "Se": 28, "Cu": 22}}, {"branches": 12, "range_cm-1": [256, 314], "kinetic_energy_percent": {"O": 38, "Cu": 31, "Li": 19, "Se": 12}}, {"branches": 28, "range_cm-1": [334, 431], "kinetic_energy_percent": {"O": 61, "Li": 27}}, {"branches": 8, "range_cm-1": [442, 496], "kinetic_energy_percent": {"O": 75, "Se": 11}}, {"branches": 4, "range_cm-1": [512, 534], "kinetic_energy_percent": {"O": 82}}, {"branches": 4, "range_cm-1": [563, 611], "kinetic_energy_percent": {"O": 86, "Se": 10}}, {"branches": 8, "range_cm-1": [672, 752], "kinetic_energy_percent": {"O": 86, "Se": 13}}, {"branches": 12, "range_cm-1": [779, 836], "kinetic_energy_percent": {"O": 88, "Se": 11}}, {"branches": 8, "range_cm-1": [862, 907], "kinetic_energy_percent": {"O": 82, "Se": 18}}], "zero_point_energy_meV_per_atom": 70.5, "vibrational_free_energy_meV_per_atom": {"50 K": 70, "100 K": 68, "200 K": 58, "298 K": 40, "600 K": -48, "1000 K": -220}, "vibrational_entropy_J_per_K_mol_atoms": {"50 K": 1.8, "100 K": 5.8, "200 K": 13.8, "298 K": 20.5, "600 K": 35.1, "1000 K": 47.1}, "isochoric_heat_capacity_J_per_K_mol_atoms": {"50 K": 3.6, "100 K": 8.3, "200 K": 14.8, "298 K": 18.5, "600 K": 22.8, "1000 K": 24.1}, "isochoric_specific_heat_at_298_K_J_per_g_K": 0.571, "mean_on_site_force_constant_N_per_m": {"Li": 54, "Cu": 213, "Se": 704, "O": 251}, "rms_displacement_along_one_axis_at_298_K_Å": {"Li": 0.131, "Cu": 0.103, "Se": 0.094, "O": 0.116}, "rms_displacement_along_one_axis_at_0_K_Å": {"Li": 0.088, "Cu": 0.045, "Se": 0.039, "O": 0.063}, "rms_displacement_by_axis_at_298_K_Å": {"Li": {"a": 0.129, "b": 0.122, "c": 0.131}, "Cu": {"a": 0.097, "b": 0.093, "c": 0.124}, "Se": {"a": 0.093, "b": 0.093, "c": 0.102}, "O": {"a": 0.111, "b": 0.11, "c": 0.129}}}, "ground_state": {"method": "r²SCAN", "program": "dft", "energy_above_hull_meV_per_atom": 0, "magnetic_order": "antiferromagnetic"}, "notes_on_the_results": {"notes": ["The zone's boundary is listed only where a wave doubles the cell. The softest mode there has 42% of its kinetic energy on Se, 30% on O and 27% on Cu.", "The forces are those of its calculated antiferromagnetic order at 0 K.", "The remaining notes are on the crystal's structure and ground state.", "Without a U, the gap in r²SCAN of a compound with moments on an open d shell can be several times too narrow."]}, "run_times": {"this_property": ["r²SCAN single point, 637 runs (spin-polarised): from 92 s (92 atoms, 24 k-points) to 20 min (184 atoms, 12 k-points) on 16 vCPUs, summing to 83 h.", "PBEsol+U single point, 3 runs (92 atoms, spin-polarised): from 23 s to 78 s (both of those: 12 k-points) on 16 vCPUs, summing to 2.7 min.", "PBEsol+U search for the lowest filling of the orbitals (92 atoms, 4 k-points, spin-polarised, light settings): 73 s on 16 vCPUs (Intel Xeon).", "PBEsol+U relaxation (92 atoms, 12 k-points, spin-polarised, 9 steps): 2.5 min on 16 vCPUs (Intel Xeon).", "PBEsol+U single point with band energies, 3 runs (92 atoms, 45 k-points, spin-polarised): from 75 s (bands at 15 k-points) to 4.8 min (bands at 38 k-points) on 16 vCPUs, summing to 9.5 min.", "PBEsol+U DFPT permittivity and Born charges with their ground state (92 atoms, 18 k-points, further k-points of its own for the field's response, spin-polarised): 6.4 min on 16 vCPUs (Intel Xeon).", "phonopy, phonon spectrum and thermal properties from given force constants (46 atoms): 81 s on 4 vCPUs (Intel Xeon).", "phonopy, phonon density of states from given force constants (46 atoms): 19 s on 4 vCPUs (Intel Xeon).", "phonopy, phonon dispersion from given force constants (46 atoms): 3 s on 4 vCPUs (Intel Xeon).", "Together these used 1334 vCPU-hours."]}}